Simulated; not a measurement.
{"formula": "Cd5TeS4", "space_group": "I-4m2", "property": "point defect", "of": {"defect": "N on Te's site"}, "method": {"name": "r²SCAN+rVV10 supercell at one k-point, searched from several starting structures in PBEsol, corrected for its size, and set against HSE06's band edges", "program": "VASP 6.6.1, with our DFT code for the band edges and the permittivity, and pydefect 0.10.1 for the correction", "known_error": "Twenty-four acceptors' levels were 0.26 eV from measured ones on average, and mostly too deep, and localised holes were up to 0.8 eV too deep; formation energies were 0.5 eV off for Schottky and Frenkel pairs, nearly all in halides, and a like calculation of neutral oxygen vacancies was 0.8 eV off."}, "notes": ["Charges from +1 to −1 were calculated, in a supercell of 50 atoms whose images lie 9.5 Å apart. There, at one mean-value k-point, away from Γ, VASP relaxed nine defect structures with PBEsol, and then, with r²SCAN+rVV10, the best at each charge that the defect held. A relaxation stops, often at its first step in the second functional, once it is predicted to gain under 4 meV more in the first or 8 meV in the second, and that gain is counted. One that runs out of steps may have up to 50 meV left. The size correction (after Kumagai and Oba) uses a static permittivity of 9.4 to 9.6 by axis.", "N₂ is taken as no richer than at 1000 K and 1 bar, and all else is at 0 K.", "The remaining notes are on the crystal's structure and ground state.", "Without spin–orbit coupling, a narrow gap in r²SCAN+rVV10 of a compound of Sb, Te, Hg or Tl can be too wide as well as too narrow.", "With spin–orbit coupling a gap in r²SCAN+rVV10 is usually too narrow, so it needn't be nearer the real one than the gap without."], "caution": "Some of these results are doubtful; see the notes after them.", "values": {"host_band_gap_eV": 1.38, "stable_charges": [0, -1], "further_charges_may_be_stable": true, "transition_levels": [{"charges": "0/-1", "above_valence_band_eV": 0.26, "below_conduction_band_eV": 1.12}], "formation_energy_with_fermi_level_at_valence_band_top_eV": {"+1": 3.55, "0": 2.98, "-1": 3.25}, "formation_energy_with_fermi_level_in_mid_gap_eV": 2.56, "growth_for_these_energies": {"favours_the_defect": "most", "chemical_potentials_from_elements_at_0_K_eV": {"N": -1.03, "Te": -1.03}, "in_equilibrium_with": ["the phases into which the crystal would decompose, in its place", "elemental Cd", "N₂ gas at 1000 K and 1 bar", "solid CdTe from the Materials Project"]}, "unpaired_electrons": {"0": 1, "-1": 0}}, "structure": {"cell": {"a": 4.256, "c": 29.538}, "sites": [["Cd", "2a", 0, 0, 0], ["Cd", "4e", 0, 0, 0.1896], ["Cd", "4e", 0, 0, 0.4056], ["Te", "2c", 0, 0.5, 0.25], ["S", "4f", 0, 0.5, 0.0472], ["S", "4f", 0, 0.5, 0.6418]], "relaxed_in": "r²SCAN+rVV10", "starting_structure": "a calculated one from the Materials Project"}, "ground_state": {"method": "r²SCAN+rVV10", "program": "our DFT code", "energy_above_hull_meV_per_atom": 23, "magnetic_order": "none"}, "notes_on_the_results": {"notes": ["Aligned by the mean electrostatic potential, HSE06's valence-band top lies 0.24 eV below r²SCAN+rVV10's, and its conduction-band bottom 0.24 eV above r²SCAN+rVV10's, whose gap is 0.90 eV with the supercell's settings. These values leave out spin–orbit coupling, which narrows the ground state's gap by 0.15 eV. Unless it is said below, a deep level stays put while those edges move, so its depth changes by that edge's shift.", "At the level (0/−1) the hole is localised on a single N (one with 4 Cd neighbours), though it is at the point of spreading. Its energy is taken from the orbital that it empties, in the distorted cell with that orbital filled, since r²SCAN would spread it out, and moves with the valence-band top from r²SCAN to HSE06. In our tests holes that spread this far over their neighbours came out 0.2 to 0.3 eV too deep in a cell of the usual size. So this acceptor may really be shallow. It isn't known whether the defect can turn positive, since no starting structure put a second hole into the first one's distortion.", "At a charge of −1, it has 4 Cd at 2.18 Å, where Te had 4 Cd at 2.78 Å. At a charge of 0 the defect has the localised hole. 44% of its orbital is on one N, with 26% in all on three Te nearby. The N's 4 bonds to Cd, of 2.18 Å, lengthen by between 0.06 and 0.18 Å.", "These energies put the crystal 23 meV per atom above its competing phases of other formulas, which is within the functional's error, so it is taken as level with them, which narrows the chemical potentials' range or fixes them.", "The following capture's numbers are only for information, and aren't settled, since the carrier is loosely trapped, and in GaN such a one's emission came out 0.8 eV too low. At a charge of 0 the defect can capture an electron from the conduction-band bottom, which frees 1.12 eV. The atoms then move, by 4.4 amu^½ Å in mass-weighted distance, and give 0.55 eV to phonons, so the emission peaks at 0.57 eV. Of that relaxation, 0.12 eV is the correction for the cell's size, mostly for the ions' polarisation beyond it. The motion and its forces are only those within the cell. By the forces that set off that motion, the phonons' mean energy is 23 meV, and so the Huang–Rhys factor is 23. That makes the band 0.27 eV wide at half its height in the cold, and 0.41 eV at 300 K. The two states' parabolas cross 0.15 eV up, which is the classical barrier to capture without light. Any error in HSE06's gap passes into these energies.", "At a charge of +1, where it isn't stable, the last carriers may be the band's own, which only so small a cell holds near the defect. Only the nearest neighbours are listed, so longer bonds may be left out.", "The remaining notes are on the crystal's structure and ground state.", "Learned potentials relaxed some other structures of this formula and put them higher, and DFT didn't calculate them, so one may still be lower."]}, "run_times": {"this_property": ["Our DFT code, r²SCAN single point, 2 runs (10 atoms): 16 s (49 k-points) and 19 s (144 k-points) on 4 vCPUs.", "Our DFT code, r²SCAN single point with band energies, 2 runs (10 atoms, 100 k-points): 25 s (bands at 16 k-points) and 37 s (bands at 75 k-points) on 4 vCPUs (AMD EPYC).", "Our DFT code, HSE06 single point with band energies (10 atoms, 81 k-points, bands at 1 k-point): 1.8 min on 16 vCPUs (Intel Xeon).", "Our DFT code, r²SCAN single point with band energies (10 atoms, 81 k-points, bands at 4 k-points): 7 s on 4 vCPUs (AMD EPYC 9R45).", "Our DFT code, r²SCAN DFPT Γ-point phonons, permittivity and Born charges with their ground state (10 atoms, 100 k-points, 675-point k-mesh for the density and further k-points of its own for the field's response): 9 s on one H100 GPU.", "pydefect, finite-size charge corrections, 12 runs: 2 to 4 s each on 4 vCPUs (AMD EPYC), summing to 31 s.", "Its runs, timed or not, include those on the perfect crystal, and any on an element, but not those behind its hull of competing phases."]}}